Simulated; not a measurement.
{"material": "amorphous SiO₂/largely crystalline HfO₂ with an oxide layer of 75% Ac and 25% Y", "family": "dipole layers between amorphous silica and largely crystalline hafnia", "design": {"dopant": "Y", "codopant": "Ac", "share": 75}, "added_cations_1e14_per_cm2": {"Ac": 5.44, "Y": 1.81}, "method": "Learned potentials made this structure. NEP89 quenched the two films, and PET-MAD relaxed them, and then, with every mass set to 25 u, melted the middle of the stack at 5000 K, held it at 3200 K for 4.5 ps, cooled it to 1400 K in 9 ps and then to 100 K, and relaxed it. r²SCAN at 500 eV (PAW, Γ point, dipole correction) then relaxed it for up to 12 steps, towards 0.12 eV/Å. Atoms tagged 0 stayed where the potentials put them, and those tagged 2 moved as one body. The undoped stacks' and crystalline oxides' values were calculated beforehand in the DFT code, with the same PAW files. A threshold shift is the vacuum step of a blank, which is the same stack with a layer of HfO₂, less this stack's.", "check_against_measurements": "This method missed its check: for six elements, differences between mean shifts were 0.32 V off, where 0.25 was allowed and predicting no change gives 0.44. That supports a large change's direction, and not its size. The other quantities are unchecked. No measured shift was compared for Ac. Measured with Y alone, in other stacks: −0.14 V for 0.1 nm of its oxide, and −0.22 V for 0.7 nm (Zheng et al., IEEE Transactions on Electron Devices, 2022).", "limits": "There is no silicon channel, gate metal or fixed charge, and the layer was put at the interface by hand. The potentials have no explicit long-range electrostatics. PET-MAD's energies favour large dipoles more than r²SCAN's do, so it probably exaggerates differences between layers. The slab's free faces can set its gap. The melt's height is fixed by an assumed volume for each oxide, which the added thickness mostly repeats.", "note": "This is one small glass. Its step scatters from glass to glass by 0.6 to 1.2 V, depending on the layer, so only the mean of many is a prediction. A state's shares are as the DFT code divides it among the atoms, and another division would give other shares.", "zero_of_the_shifts": "The blank only adds HfO₂ to HfO₂, which should shift nothing, yet its vacuum step lies 0.26 ± 0.05 V from that of the stack with no layer, for an unknown cause. So the zero of these shifts is unsure by about that much, and those from the blank were mostly more negative than the measured ones.", "threshold_shift_of_all_cells_V": {"mean": -0.555, "standard_error": 0.07, "cells": 128, "mean_from_the_stack_with_no_layer": -0.291}, "r2SCAN": {"vacuum_step_hafnia_less_silica_eV": -1.105, "slab_gap_eV": 3.655, "highest_filled_state_shares": {"O": 0.92, "Si": 0.0, "Hf": 0.02, "Y": 0.01, "Ac": 0.04}, "lowest_empty_state_shares": {"O": 0.39, "Si": 0.0, "Hf": 0.6, "Y": 0.0, "Ac": 0.0}, "threshold_shift_V": -0.535, "largest_force_left_eV_per_angstrom": 0.099, "dopants": {"Ac": {"effective_coordination_number": 5.45, "oxygen_bond_angstrom": 2.546, "share_of_its_oxygens_on_Si": 0.54, "share_of_its_oxygens_on_Hf": 0.5}, "Y": {"effective_coordination_number": 4.59, "oxygen_bond_angstrom": 2.235, "share_of_its_oxygens_on_Si": 0.45, "share_of_its_oxygens_on_Hf": 0.55}}, "Si_O_Si_bridges": 40, "oxygens_on_one_Si": 15, "O_O_bonds": 0}, "HSE06_on_that_structure": {"vacuum_step_hafnia_less_silica_eV": -1.266, "slab_gap_eV": 4.62}, "structure_from_the_learned_potentials": {"cell_angstrom": [10.5, 10.5, 30.0], "elements": "O O Si O Si O Si O O O O Si O Si O O Si O O O O O O Si O O O O Si O O O Si Si Si O O Si O O Si O Si O O Si Si O O Si O Si Si O Si Si O O O O O O O O O O O Si O O Si Si O O Hf Hf O O O Hf Hf O O O O Hf Hf O Hf O Hf Hf O O O O O O O Hf Hf O O O O O O O O O Hf Hf O O O Hf Hf O O Hf O Hf O O O O Hf O Hf Hf O Hf Hf O O O O O Hf O Hf O O O Y O Ac O Ac Ac O O O O O O O Ac Ac O O Y O Ac", "tags": "00001100111011010101000000110000100001011011001110101111010001100100101011122122111212212221211121221111211112211212122221222111222112221212122111111111111111111111", "positions_angstrom": [[2.664, 7.051, 7.64], [5.564, 3.476, 8.112], [6.219, 0.589, 7.141], [2.446, 10.055, 9.051], [7.624, 1.123, 14.679], [7.038, 3.809, 12.718], [6.163, 3.412, 6.611], [1.375, 8.033, 5.607], [3.863, 5.856, 14.719], [6.581, 6.275, 10.058], [2.672, 7.666, 12.379], [8.824, 4.387, 7.429], [7.876, 1.322, 13.04], [10.179, 5.188, 16.902], [7.292, 1.156, 8.254], [2.064, 5.386, 11.083], [5.41, 6.345, 6.118], [4.019, 6.976, 10.134], [6.736, 7.254, 5.808], [0.076, 9.605, 10.362], [0.376, 8.959, 7.859], [8.032, 5.595, 8.109], [9.531, 3.603, 8.669], [0.558, 3.048, 8.691], [3.46, 4.846, 8.69], [6.916, 9.828, 6.407], [6.025, 1.31, 14.768], [8.514, 2.024, 15.64], [0.179, 8.973, 6.26], [4.008, 6.889, 5.423], [3.392, 2.081, 8.712], [5.607, 4.732, 5.794], [2.352, 3.772, 11.123], [7.649, 8.38, 6.599], [3.836, 6.4, 8.567], [9.908, 4.815, 6.288], [5.872, 1.86, 6.144], [9.106, 9.032, 10.727], [5.21, 6.528, 7.716], [1.586, 7.669, 9.912], [8.179, 2.75, 12.23], [7.77, 8.082, 8.209], [5.518, 6.788, 11.178], [8.898, 7.434, 10.287], [9.162, 8.438, 5.961], [3.307, 0.58, 8.089], [7.831, 6.808, 9.177], [8.045, 10.068, 10.144], [8.107, 2.236, 10.658], [0.934, 4.253, 6.183], [5.127, 5.743, 12.267], [4.21, 3.451, 8.975], [7.276, 1.005, 9.93], [0.174, 6.687, 17.037], [1.153, 9.099, 9.263], [9.386, 9.38, 13.844], [0.987, 2.714, 5.561], [3.941, 3.494, 10.636], [1.383, 4.032, 7.712], [1.86, 5.415, 5.55], [4.829, 0.07, 7.837], [1.232, 3.074, 10.155], [5.909, 0.824, 10.769], [2.594, 0.757, 6.634], [7.766, 3.491, 6.629], [9.463, 7.915, 14.52], [0.278, 0.039, 5.754], [2.464, 6.873, 6.02], [5.967, 8.211, 11.685], [0.528, 1.597, 7.943], [2.47, 6.927, 11.024], [1.073, 1.298, 6.413], [8.211, 7.388, 19.535], [4.51, 9.483, 13.982], [9.066, 5.419, 20.392], [2.536, 8.752, 24.156], [1.066, 8.755, 22.762], [2.246, 10.081, 17.578], [9.037, 8.763, 22.555], [2.538, 1.75, 24.155], [9.423, 8.74, 20.393], [10.412, 0.069, 20.912], [2.77, 7.454, 19.552], [1.39, 0.003, 24.576], [2.187, 2.088, 19.207], [2.537, 5.248, 24.153], [10.454, 3.501, 23.04], [10.418, 9.086, 18.676], [7.791, 5.254, 24.14], [3.835, 7.001, 24.526], [5.2, 7.002, 23.05], [3.864, 1.654, 20.318], [3.834, 0.001, 24.531], [7.198, 5.049, 20.101], [6.94, 6.341, 17.462], [7.974, 10.205, 20.324], [9.037, 1.752, 22.558], [4.682, 5.57, 18.591], [1.069, 5.251, 22.757], [5.198, 0.002, 23.053], [3.594, 5.37, 20.279], [9.033, 4.978, 15.788], [5.126, 0.094, 20.926], [2.632, 10.348, 20.4], [3.783, 8.756, 22.57], [9.506, 4.768, 18.423], [10.282, 6.968, 20.962], [4.446, 3.539, 20.767], [7.03, 10.1, 17.314], [6.312, 8.753, 22.757], [5.201, 3.501, 23.05], [0.759, 3.442, 18.893], [2.954, 1.974, 15.039], [6.315, 1.75, 22.763], [4.948, 6.904, 20.971], [10.456, 7.002, 23.039], [3.916, 8.751, 20.453], [9.088, 7.006, 24.508], [6.644, 0.0, 24.575], [7.79, 8.754, 24.142], [9.04, 5.254, 22.555], [6.275, 6.675, 19.318], [1.39, 3.502, 24.577], [9.086, 0.005, 24.518], [3.786, 1.749, 22.569], [4.804, 1.26, 18.569], [1.159, 0.194, 19.075], [5.51, 8.667, 19.166], [7.792, 1.751, 24.146], [10.452, 0.005, 23.043], [3.835, 3.498, 24.526], [6.396, 0.085, 19.068], [8.934, 1.563, 20.43], [6.315, 5.254, 22.756], [6.645, 3.506, 24.571], [1.393, 7.0, 24.571], [1.794, 4.824, 19.772], [9.085, 3.504, 24.511], [3.397, 7.832, 14.274], [3.786, 5.248, 22.569], [5.286, 6.169, 16.179], [1.068, 1.753, 22.761], [6.646, 7.004, 24.569], [4.151, 7.839, 16.448], [6.108, 10.096, 12.579], [10.152, 1.648, 18.793], [0.749, 2.231, 14.348], [8.839, 9.033, 12.329], [7.371, 3.454, 17.293], [8.387, 8.207, 16.715], [9.962, 3.506, 20.724], [10.485, 0.017, 13.941], [5.708, 4.181, 15.862], [2.275, 3.254, 12.628], [7.981, 9.974, 14.635], [6.672, 6.891, 14.946], [7.376, 2.002, 19.319], [4.149, 0.288, 16.08], [8.205, 5.816, 13.603], [0.776, 3.963, 16.898], [1.889, 8.425, 15.233], [2.021, 7.909, 17.339], [9.563, 3.394, 12.763], [4.624, 3.729, 13.669]]}, "structure_after_r2SCAN": {"cell_angstrom": [10.5, 10.5, 30.0], "elements": "O O Si O Si O Si O O O O Si O Si O O Si O O O O O O Si O O O O Si O O O Si Si Si O O Si O O Si O Si O O Si Si O O Si O Si Si O Si Si O O O O O O O O O O O Si O O Si Si O O Hf Hf O O O Hf Hf O O O O Hf Hf O Hf O Hf Hf O O O O O O O Hf Hf O O O O O O O O O Hf Hf O O O Hf Hf O O Hf O Hf O O O O Hf O Hf Hf O Hf Hf O O O O O Hf O Hf O O O Y O Ac O Ac Ac O O O O O O O Ac Ac O O Y O Ac", "tags": "00001100111011010101000000110000100001011011001110101111010001100100101011122122111212212221211121221111211112211212122221222111222112221212122111111111111111111111", "positions_angstrom": [[2.664, 7.051, 7.64], [5.564, 3.476, 8.112], [6.219, 0.589, 7.141], [2.446, 10.055, 9.051], [7.857, 1.037, 14.585], [7.074, 3.665, 12.608], [6.163, 3.412, 6.611], [1.375, 8.033, 5.607], [3.977, 5.756, 14.717], [6.597, 6.252, 10.037], [2.697, 7.606, 12.377], [8.824, 4.387, 7.429], [8.152, 1.256, 12.96], [10.405, 5.092, 16.772], [7.292, 1.156, 8.254], [2.036, 5.382, 11.022], [5.41, 6.345, 6.118], [4.025, 6.954, 10.127], [6.736, 7.254, 5.808], [0.085, 9.619, 10.351], [0.376, 8.959, 7.859], [8.032, 5.595, 8.109], [9.531, 3.603, 8.669], [0.558, 3.048, 8.691], [3.46, 4.846, 8.69], [6.916, 9.828, 6.407], [6.248, 1.184, 14.609], [8.743, 1.946, 15.542], [0.179, 8.973, 6.26], [4.008, 6.889, 5.423], [3.392, 2.081, 8.712], [5.607, 4.732, 5.794], [2.359, 3.779, 11.106], [7.649, 8.38, 6.599], [3.836, 6.4, 8.567], [9.908, 4.815, 6.288], [5.872, 1.86, 6.144], [9.116, 9.018, 10.678], [5.21, 6.528, 7.716], [1.6, 7.678, 9.905], [8.292, 2.7, 12.15], [7.77, 8.082, 8.209], [5.556, 6.827, 11.153], [8.941, 7.412, 10.248], [9.162, 8.438, 5.961], [3.307, 0.58, 8.089], [7.84, 6.806, 9.172], [8.055, 10.029, 10.065], [8.243, 2.183, 10.583], [0.934, 4.253, 6.183], [5.254, 5.825, 12.306], [4.21, 3.451, 8.975], [7.329, 0.993, 9.916], [0.369, 6.595, 16.946], [1.158, 9.101, 9.264], [9.562, 9.292, 13.724], [0.987, 2.714, 5.561], [3.951, 3.506, 10.626], [1.383, 4.032, 7.712], [1.86, 5.415, 5.55], [4.829, 0.07, 7.837], [1.249, 3.055, 10.142], [5.988, 0.869, 10.793], [2.594, 0.757, 6.634], [7.766, 3.491, 6.629], [9.656, 7.803, 14.337], [0.278, 0.039, 5.754], [2.464, 6.873, 6.02], [5.969, 8.305, 11.474], [0.528, 1.597, 7.943], [2.478, 6.914, 11.006], [1.073, 1.298, 6.413], [8.521, 7.285, 19.386], [4.682, 9.345, 13.91], [9.381, 5.328, 20.241], [2.842, 8.671, 24.018], [1.372, 8.674, 22.625], [2.579, 9.976, 17.539], [9.343, 8.682, 22.418], [2.844, 1.67, 24.018], [9.746, 8.635, 20.224], [10.731, -0.025, 20.795], [3.068, 7.357, 19.491], [1.697, -0.077, 24.439], [2.492, 2.017, 19.105], [2.843, 5.168, 24.016], [10.76, 3.421, 22.903], [10.805, 8.967, 18.583], [8.097, 5.173, 24.002], [4.141, 6.92, 24.388], [5.506, 6.922, 22.912], [4.185, 1.592, 20.164], [4.14, -0.079, 24.393], [7.508, 4.969, 20.03], [7.172, 6.147, 17.373], [8.32, 10.102, 20.133], [9.343, 1.672, 22.42], [4.946, 5.483, 18.491], [1.375, 5.17, 22.62], [5.504, -0.078, 22.915], [3.861, 5.312, 20.147], [9.248, 4.889, 15.674], [5.451, 0.021, 20.798], [2.966, 10.278, 20.316], [4.089, 8.676, 22.432], [9.771, 4.626, 18.298], [10.59, 6.876, 20.838], [4.757, 3.469, 20.651], [7.244, 10.042, 17.167], [6.619, 8.673, 22.619], [5.507, 3.421, 22.912], [1.056, 3.355, 18.728], [3.169, 1.894, 14.913], [6.621, 1.67, 22.626], [5.253, 6.823, 20.854], [10.762, 6.922, 22.901], [4.24, 8.671, 20.316], [9.394, 6.925, 24.37], [6.95, -0.08, 24.437], [8.096, 8.673, 24.004], [9.347, 5.174, 22.417], [6.584, 6.57, 19.21], [1.696, 3.422, 24.439], [9.392, -0.075, 24.381], [4.093, 1.669, 22.432], [5.128, 1.221, 18.445], [1.49, 0.123, 18.994], [5.839, 8.57, 19.061], [8.098, 1.671, 24.008], [10.758, -0.075, 22.905], [4.141, 3.417, 24.388], [6.707, 0.014, 18.936], [9.258, 1.476, 20.281], [6.621, 5.173, 22.618], [6.952, 3.425, 24.433], [1.699, 6.919, 24.434], [2.078, 4.757, 19.584], [9.391, 3.423, 24.374], [3.55, 7.709, 14.227], [4.093, 5.168, 22.432], [5.457, 6.085, 16.111], [1.375, 1.673, 22.623], [6.952, 6.924, 24.432], [4.336, 7.758, 16.39], [6.23, 10.073, 12.568], [10.467, 1.549, 18.653], [0.859, 2.171, 14.283], [8.83, 9.019, 12.265], [7.563, 3.41, 17.205], [8.547, 8.045, 16.512], [10.297, 3.414, 20.594], [10.69, -0.103, 13.784], [5.906, 4.119, 15.75], [2.297, 3.29, 12.61], [8.213, 9.9, 14.578], [6.842, 6.872, 14.917], [7.677, 1.915, 19.243], [4.384, 0.169, 15.982], [8.316, 5.682, 13.459], [1.042, 3.896, 16.741], [2.069, 8.343, 15.195], [2.205, 7.829, 17.27], [9.627, 3.459, 12.66], [4.688, 3.578, 13.65]]}, "run_times": ["melt and quench of 2 cells with the learned potential PET-MAD, 64 runs (164 atoms): 2,298 to 8,428 s each on 4 vCPUs (AMD EPYC, Intel Xeon).", "r²SCAN relaxation, 128 runs (164 atoms): 363 to 3,059 s each on 16 vCPUs (AMD EPYC, Intel Xeon).", "HSE06 single point, 4 runs (164 atoms): 1,008 to 1,417 s each on 16 vCPUs (AMD EPYC, Intel Xeon)."]}